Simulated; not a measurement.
{"formula": "CuCoOS", "space_group": "P2_1/m", "property": "magnetic ground state among collinear orders", "method": {"name": "r²SCAN", "program": "dft", "known_error": "On metals of V to Ni other than oxides and halides in our tests, it told rightly whether a magnet has a net moment or is an antiferromagnet in 82 of 96, made strong magnets' net moments 14% too large on average, and gave moments to 13 of 22 that have no magnetic order. Its competing phases and elements may have used one too. Put on one zero, their energies agreed within 0.13 meV per atom in nine of ten, but about one magnetic run in fifty ended in another state."}, "notes": ["The moments are spins alone, and a site's is that within a sphere whose radius is about 0.4 of its atom's shortest bond.", "Plain r²SCAN's moments in the antiferromagnetic metals that we tested were about right where the measured ones are large, but 1 to 2 μB too high where those are about 2 μB or less. Plain r²SCAN also gives moments, small or large, to many metals that have no magnetic order.", "Without a U, r²SCAN can turn an insulating sulfide or selenide with moments into a metal, as r²SCAN did GaV₄S₈ in our tests, though most such metals had no gap in HSE06 either."], "caution": "Some of these results are doubtful; see the notes after them.", "values": {"magnetic_order": "antiferromagnetic", "kind_of_order_is_decided_in_this_method": true, "net_moment_μB_per_formula_unit": 0.0, "site_moments_μB": {"Cu": [0.53, -0.53], "Co": [2.28, -2.28], "O": [0.16, -0.16], "S": [0.13, -0.13]}, "list_of_orders_from_another_structure_or_filling": [{"order": "the ground state's order (spins opposed in half of the Co–Co pairs at 3.08 Å, half at 3.57 Å, all at 5.05 Å and half at 7.70 Å)", "energy_meV_per_magnetic_atom": -58}, {"order": "spins opposed in 1/4 of the Co–Co pairs at 3.08 Å, half at 3.57 Å, half at 5.05 Å and 3/4 at 7.70 Å", "energy_meV_per_magnetic_atom": -53}, {"order": "spins opposed in 1/4 of the Co–Co pairs at 3.08 Å, half at 3.57 Å, half at 5.05 Å and 1/4 at 7.70 Å", "energy_meV_per_magnetic_atom": -42}, {"order": "parallel spins (0.2 μB on Cu)", "energy_meV_per_magnetic_atom": 0}]}, "structure": {"cell": {"a": 3.708, "b": 3.568, "c": 8.789, "beta": 90.17}, "sites": [["Cu", "2e", 0.245, 0.25, 0.4366], ["Co", "2e", 0.1246, 0.25, 0.9027], ["O", "2e", 0.7469, 0.25, 0.4822], ["S", "2e", 0.2835, 0.25, 0.1522]], "relaxed_in": "r²SCAN", "starting_structure": "a calculated one from the Open Quantum Materials Database"}, "ground_state": {"method": "r²SCAN", "program": "dft", "energy_above_hull_meV_per_atom": 468}, "notes_on_the_results": {"notes": ["By their coarse meshes of k-points, the list's energies can be several meV off.", "The runs in the list of orders had another structure, spin state or filling of the orbitals than the ground state, so their energies don't measure the coupling of its spins.", "The crystal's relaxation began in space group P4/nmm with 8 atoms in the primitive cell, and didn't keep that symmetry.", "Spins are parallel out to 2.78 Å, and opposed in all of the Cu–Cu pairs at 2.83 Å and in none of the Co–Co pairs at 3.57 Å. The spins form (100) layers 1.4 to 2.3 Å apart, two up and two down. The pairs that O or S bridges at over 140° are Cu–O–Cu at 3.71 Å (156°), all opposed; Co–S–Cu at 4.71 Å (162°), all parallel; and Co–S–Co at 5.15 Å (156°), all opposed.", "This is the lowest state found from 13 collinear starts. The list's distances and energies, per Cu or Co atom, are from rougher runs with fewer k-points, on the structure to which parallel spins first relaxed. With the two compared states relaxed and with the full k-points, this state lies 45 meV per Cu or Co atom below parallel spins. The list leaves out further states, from +0.6 up.", "Parallel spins gain 72 meV per Cu or Co atom on leaving the crystal's symmetry, under which the electrons share a degenerate level's orbitals equally. That comes from filling some of those orbitals rather than others, together with the distortion, and mostly from the filling if the atoms hardly move. The comparison of the orders allows for it."]}}